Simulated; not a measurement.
{"material": "amorphous SiO₂/largely crystalline HfO₂ with an oxide layer of 75% Lu and 25% W", "family": "dipole layers between amorphous silica and largely crystalline hafnia", "design": {"dopant": "W", "codopant": "Lu", "share": 75}, "added_cations_1e14_per_cm2": {"Lu": 5.44, "W": 1.81}, "method": "Learned potentials made this structure. NEP89 quenched the two films, and PET-MAD relaxed them, and then, with every mass set to 25 u, melted the middle of the stack at 5000 K, held it at 3200 K for 4.5 ps, cooled it to 1400 K in 9 ps and then to 100 K, and relaxed it. r²SCAN at 500 eV (PAW, Γ point, dipole correction) then relaxed it for up to 12 steps, towards 0.12 eV/Å. Atoms tagged 0 stayed where the potentials put them, and those tagged 2 moved as one body. The undoped stacks' and crystalline oxides' values were calculated beforehand in the DFT code, with the same PAW files. A threshold shift is the vacuum step of a blank, which is the same stack with a layer of HfO₂, less this stack's.", "check_against_measurements": "This method missed its check: for six elements, differences between mean shifts were 0.32 V off, where 0.25 was allowed and predicting no change gives 0.44. That supports a large change's direction, and not its size. The other quantities are unchecked. No measured shift was compared for Lu. No measured shift was compared for W.", "limits": "There is no silicon channel, gate metal or fixed charge, and the layer was put at the interface by hand. The potentials have no explicit long-range electrostatics. PET-MAD's energies favour large dipoles more than r²SCAN's do, so it probably exaggerates differences between layers. The slab's free faces can set its gap. The melt's height is fixed by an assumed volume for each oxide, which the added thickness mostly repeats.", "note": "This is one small glass. Its step scatters from glass to glass by 0.6 to 1.2 V, depending on the layer, so only the mean of many is a prediction. A state's shares are as the DFT code divides it among the atoms, and another division would give other shares.", "zero_of_the_shifts": "The blank only adds HfO₂ to HfO₂, which should shift nothing, yet its vacuum step lies 0.26 ± 0.05 V from that of the stack with no layer, for an unknown cause. So the zero of these shifts is unsure by about that much, and those from the blank were mostly more negative than the measured ones. This layer's mean shift is negative from the blank and positive from the stack with no layer, so the calculation doesn't show which way it moves a threshold.", "threshold_shift_of_all_cells_V": {"mean": -0.104, "standard_error": 0.07, "cells": 127, "mean_from_the_stack_with_no_layer": 0.164}, "r2SCAN": {"vacuum_step_hafnia_less_silica_eV": -1.323, "slab_gap_eV": 2.843, "highest_filled_state_shares": {"Si": 0.0, "O": 0.9, "Hf": 0.03, "Lu": 0.07, "W": 0.0}, "lowest_empty_state_shares": {"Si": 0.01, "O": 0.41, "Hf": 0.0, "Lu": 0.02, "W": 0.56}, "threshold_shift_V": -0.203, "largest_force_left_eV_per_angstrom": 0.334, "dopants": {"Lu": {"effective_coordination_number": 5.05, "oxygen_bond_angstrom": 2.194, "share_of_its_oxygens_on_Si": 0.38, "share_of_its_oxygens_on_Hf": 0.46}, "W": {"effective_coordination_number": 4.52, "oxygen_bond_angstrom": 1.84, "share_of_its_oxygens_on_Si": 0.4, "share_of_its_oxygens_on_Hf": 0.1}}, "Si_O_Si_bridges": 42, "oxygens_on_one_Si": 12, "O_O_bonds": 0}, "structure_from_the_learned_potentials": {"cell_angstrom": [10.5, 10.5, 29.0], "elements": "Si Si O O Si O Si O Si Si O O O O O O Si O O Si O O Si O O O O O Si O O O O Si O O Si Si O O Si O Si Si O O Si Si O O O O O O Si O O O O O O O Si O O Si O Si Si O O Si O O O Hf Hf O Hf Hf O Hf Hf O O O O O O Hf O O O O O O O O O Hf Hf O O O Hf Hf O O O Hf O O O O Hf O Hf O O Hf Hf O Hf Hf Hf Hf O O O O O Hf O Hf O O O O O Hf O O O Hf Lu O O Lu O Lu W O O O Lu O O O W O O Lu O O O Lu O", "tags": "10101111000111100010000110110000000110011110001110101001110001100001000111221222111212212211122122212112111212222121112212112121112222112121112211111111111111111111111", "positions_angstrom": [[0.586, 3.86, 11.903], [3.743, 7.962, 6.093], [0.082, 10.35, 12.794], [6.683, 7.696, 7.988], [7.643, 7.386, 11.437], [1.097, 7.645, 9.478], [4.1, 0.201, 12.394], [2.707, 5.612, 9.131], [7.82, 4.75, 7.146], [2.595, 2.684, 7.422], [5.491, 1.182, 6.259], [2.653, 0.808, 12.81], [4.58, 6.016, 15.964], [2.76, 4.296, 14.968], [6.46, 9.815, 10.124], [7.615, 5.301, 8.664], [2.109, 6.927, 8.402], [10.08, 1.79, 8.258], [6.422, 6.76, 10.425], [6.416, 6.373, 8.872], [4.412, 10.348, 8.221], [3.906, 3.559, 7.741], [4.159, 0.345, 6.685], [8.409, 8.704, 12.31], [5.654, 8.48, 15.986], [9.396, 4.462, 6.982], [3.977, 9.098, 12.667], [4.334, 0.504, 10.778], [6.806, 7.455, 6.376], [1.114, 6.364, 7.27], [6.284, 1.548, 8.756], [2.072, 2.208, 8.858], [2.573, 7.153, 5.24], [4.028, 4.717, 8.862], [5.128, 5.672, 8.209], [0.95, 1.05, 10.708], [10.004, 8.11, 9.545], [6.64, 1.864, 7.19], [7.368, 5.939, 6.12], [2.074, 4.546, 11.866], [1.125, 1.004, 12.316], [0.156, 3.422, 10.387], [9.31, 9.988, 11.761], [9.496, 8.738, 6.448], [3.752, 9.564, 5.793], [1.523, 3.654, 6.749], [4.676, 7.468, 16.762], [0.605, 2.094, 9.513], [4.354, 4.265, 10.411], [0.493, 5.216, 5.053], [6.165, 7.922, 12.408], [6.892, 3.44, 6.913], [10.048, 4.72, 12.762], [9.544, 8.254, 8.009], [1.056, 6.641, 5.678], [8.915, 7.201, 10.337], [9.939, 9.514, 10.338], [8.43, 0.809, 11.639], [3.296, 7.754, 7.657], [2.926, 1.389, 6.532], [8.011, 1.134, 6.793], [0.744, 2.512, 12.896], [3.629, 4.947, 11.715], [10.473, 7.84, 5.496], [5.292, 7.533, 5.76], [9.605, 1.288, 6.764], [10.063, 10.273, 6.383], [4.923, 9.856, 9.667], [0.107, 3.94, 6.045], [7.954, 8.522, 5.906], [10.096, 2.412, 5.656], [4.654, 7.93, 11.727], [2.767, 3.84, 18.113], [0.372, 9.173, 20.213], [1.74, 3.906, 22.13], [8.46, 0.405, 23.512], [6.922, 2.176, 18.328], [4.459, 7.41, 21.937], [3.213, 0.407, 23.522], [5.874, 2.156, 22.412], [8.018, 10.456, 14.831], [1.553, 9.283, 18.388], [1.542, 2.136, 18.476], [9.711, 3.909, 21.926], [0.63, 2.097, 16.396], [9.71, 0.408, 21.93], [4.509, 2.16, 23.888], [0.139, 9.107, 16.578], [4.459, 0.41, 21.934], [0.627, 5.657, 22.412], [8.229, 0.259, 18.115], [7.55, 2.045, 16.449], [0.339, 2.14, 20.26], [9.708, 7.408, 21.927], [1.74, 7.409, 22.132], [3.088, 5.795, 19.69], [9.758, 2.159, 23.886], [7.318, 9.158, 23.936], [7.317, 5.653, 23.941], [9.856, 7.281, 16.533], [5.874, 9.157, 22.414], [5.607, 0.505, 18.292], [5.562, 9.108, 20.204], [2.067, 2.157, 23.947], [9.544, 7.394, 19.866], [9.4, 0.327, 19.856], [0.259, 3.839, 18.375], [2.068, 9.158, 23.946], [3.039, 2.166, 19.968], [3.212, 7.407, 23.524], [6.989, 0.407, 22.12], [4.459, 3.914, 21.936], [1.739, 0.407, 22.134], [3.017, 9.072, 19.875], [0.627, 2.156, 22.415], [5.543, 2.195, 20.243], [6.945, 5.56, 18.733], [5.604, 5.675, 20.292], [9.759, 9.153, 23.886], [8.463, 7.403, 23.513], [9.426, 3.84, 19.864], [7.316, 2.154, 23.935], [4.208, 0.461, 19.739], [4.216, 7.466, 19.85], [0.626, 9.156, 22.415], [1.471, 5.429, 18.436], [6.99, 3.907, 22.122], [2.765, 0.432, 18.157], [8.33, 9.028, 19.982], [5.083, 2.94, 15.387], [6.986, 7.405, 22.128], [3.212, 3.907, 23.523], [9.758, 5.654, 23.883], [8.462, 3.904, 23.511], [0.372, 5.585, 20.239], [0.26, 0.425, 18.365], [4.509, 5.658, 23.898], [5.574, 7.169, 18.18], [2.066, 5.658, 23.943], [4.201, 3.864, 19.735], [6.566, 4.981, 14.473], [8.289, 2.083, 19.909], [4.511, 9.159, 23.892], [5.872, 5.654, 22.419], [9.501, 0.593, 16.403], [8.372, 7.158, 18.009], [8.587, 7.287, 15.089], [6.877, 1.71, 14.498], [7.911, 6.102, 12.448], [7.177, 8.59, 14.33], [4.512, 4.488, 14.843], [4.48, 4.337, 12.992], [8.105, 4.013, 18.294], [8.978, 3.874, 14.895], [6.615, 1.293, 10.778], [0.614, 5.669, 16.436], [7.428, 3.16, 12.722], [3.841, 6.535, 11.888], [8.071, 4.617, 13.511], [5.623, 3.949, 18.301], [4.31, 8.427, 10.196], [6.823, 9.195, 18.425], [8.324, 5.705, 20.18], [3.274, 7.869, 17.497], [0.577, 7.354, 18.433], [0.598, 3.813, 15.263], [5.431, 0.858, 13.062]]}, "structure_after_r2SCAN": {"cell_angstrom": [10.5, 10.5, 29.0], "elements": "Si Si O O Si O Si O Si Si O O O O O O Si O O Si O O Si O O O O O Si O O O O Si O O Si Si O O Si O Si Si O O Si Si O O O O O O Si O O O O O O O Si O O Si O Si Si O O Si O O O Hf Hf O Hf Hf O Hf Hf O O O O O O Hf O O O O O O O O O Hf Hf O O O Hf Hf O O O Hf O O O O Hf O Hf O O Hf Hf O Hf Hf Hf Hf O O O O O Hf O Hf O O O O O Hf O O O Hf Lu O O Lu O Lu W O O O Lu O O O W O O Lu O O O Lu O", "tags": "10101111000111100010000110110000000110011110001110101001110001100001000111221222111212212211122122212112111212222121112212112121112222112121112211111111111111111111111", "positions_angstrom": [[0.633, 3.755, 11.96], [3.743, 7.962, 6.093], [0.006, 10.203, 12.763], [6.683, 7.696, 7.988], [7.769, 7.1, 11.374], [1.124, 7.702, 9.465], [4.018, 0.051, 12.316], [2.706, 5.611, 9.134], [7.82, 4.75, 7.146], [2.595, 2.684, 7.422], [5.491, 1.182, 6.259], [2.575, 0.646, 12.754], [4.402, 5.54, 15.72], [2.984, 3.496, 14.766], [6.39, 9.727, 10.065], [7.615, 5.301, 8.664], [2.109, 6.927, 8.402], [10.08, 1.79, 8.258], [6.471, 6.701, 10.418], [6.416, 6.373, 8.872], [4.412, 10.348, 8.221], [3.906, 3.559, 7.741], [4.159, 0.345, 6.685], [8.411, 8.41, 12.26], [5.742, 7.953, 15.848], [9.396, 4.462, 6.982], [3.904, 8.96, 12.609], [4.193, 0.332, 10.695], [6.806, 7.455, 6.376], [1.114, 6.364, 7.27], [6.284, 1.548, 8.756], [2.072, 2.208, 8.858], [2.573, 7.153, 5.24], [4.028, 4.717, 8.862], [5.128, 5.672, 8.209], [0.875, 0.949, 10.653], [10.01, 8.069, 9.533], [6.64, 1.864, 7.19], [7.368, 5.939, 6.12], [2.184, 4.277, 11.902], [1.057, 0.846, 12.256], [0.167, 3.374, 10.434], [9.179, 9.801, 11.824], [9.496, 8.738, 6.448], [3.752, 9.564, 5.793], [1.523, 3.654, 6.749], [4.725, 6.907, 16.53], [0.606, 2.077, 9.51], [4.386, 4.181, 10.355], [0.493, 5.216, 5.053], [6.09, 7.709, 12.441], [6.892, 3.44, 6.913], [10.257, 4.646, 12.945], [9.544, 8.254, 8.009], [1.056, 6.641, 5.678], [9.038, 7.013, 10.286], [9.76, 9.462, 10.343], [8.187, 0.566, 11.926], [3.296, 7.754, 7.657], [2.926, 1.389, 6.532], [8.011, 1.134, 6.793], [0.671, 2.331, 12.875], [3.698, 4.784, 11.705], [10.473, 7.84, 5.496], [5.292, 7.533, 5.76], [9.605, 1.288, 6.764], [10.063, 10.273, 6.383], [4.846, 9.701, 9.628], [0.107, 3.94, 6.045], [7.954, 8.522, 5.906], [10.096, 2.412, 5.656], [4.624, 7.773, 11.73], [2.913, 3.184, 17.768], [0.466, 8.524, 19.851], [1.848, 3.245, 21.736], [8.567, -0.256, 23.118], [7.13, 1.544, 17.886], [4.566, 6.75, 21.543], [3.32, -0.254, 23.128], [5.981, 1.495, 22.018], [8.081, 9.817, 14.632], [1.678, 8.625, 18.077], [1.686, 1.48, 18.084], [9.818, 3.248, 21.532], [0.826, 1.412, 16.026], [9.817, -0.253, 21.536], [4.616, 1.499, 23.494], [0.243, 8.378, 16.191], [4.566, -0.25, 21.54], [0.734, 4.996, 22.018], [8.345, -0.385, 17.708], [7.954, 1.517, 16.058], [0.473, 1.521, 19.843], [9.815, 6.747, 21.533], [1.847, 6.748, 21.738], [3.249, 5.161, 19.339], [9.865, 1.498, 23.492], [7.425, 8.497, 23.542], [7.424, 4.992, 23.547], [10.078, 6.525, 16.174], [5.981, 8.496, 22.02], [5.742, -0.087, 17.879], [5.671, 8.481, 19.794], [2.174, 1.496, 23.553], [9.618, 6.744, 19.48], [9.506, -0.337, 19.462], [0.389, 3.239, 17.885], [2.175, 8.497, 23.552], [3.177, 1.512, 19.589], [3.319, 6.746, 23.13], [7.096, -0.254, 21.726], [4.566, 3.253, 21.542], [1.846, -0.254, 21.74], [3.097, 8.464, 19.605], [0.734, 1.496, 22.022], [5.678, 1.55, 19.86], [7.072, 4.914, 18.357], [5.741, 4.987, 19.914], [9.866, 8.492, 23.492], [8.57, 6.742, 23.119], [9.588, 3.202, 19.451], [7.423, 1.494, 23.541], [4.345, -0.161, 19.349], [4.303, 6.867, 19.505], [0.733, 8.495, 22.021], [1.66, 4.803, 18.112], [7.097, 3.246, 21.728], [2.888, -0.23, 17.798], [8.429, 8.374, 19.567], [5.508, 2.513, 15.087], [7.093, 6.744, 21.734], [3.319, 3.246, 23.129], [9.865, 4.993, 23.489], [8.569, 3.243, 23.117], [0.498, 4.902, 19.865], [0.383, -0.242, 17.987], [4.616, 4.997, 23.504], [5.66, 6.503, 17.86], [2.173, 4.997, 23.549], [4.367, 3.208, 19.347], [6.63, 4.933, 14.606], [8.432, 1.427, 19.494], [4.618, 8.498, 23.498], [5.979, 4.994, 22.025], [9.701, -0.089, 16.031], [8.499, 6.475, 17.583], [8.79, 6.658, 14.655], [7.155, 1.203, 14.133], [7.919, 5.805, 12.353], [7.218, 8.0, 14.231], [4.672, 3.988, 14.683], [4.696, 4.135, 12.848], [8.235, 3.372, 17.949], [9.294, 4.276, 15.33], [6.486, 1.147, 10.754], [1.166, 5.218, 16.129], [7.927, 3.07, 13.229], [3.802, 6.376, 11.886], [8.294, 4.715, 13.86], [5.76, 3.302, 17.882], [4.31, 8.247, 10.167], [6.911, 8.576, 17.995], [8.449, 5.058, 19.802], [3.373, 7.366, 17.298], [0.661, 6.702, 18.104], [0.768, 3.303, 15.151], [5.368, 0.755, 12.868]]}, "run_times": ["melt and quench of 2 cells with the learned potential PET-MAD, 64 runs (167 atoms): 3,317 to 6,830 s each on 4 vCPUs (AMD EPYC).", "r²SCAN relaxation, 128 runs (167 atoms): 148 to 882 s each on 16 vCPUs (AMD EPYC, Intel Xeon).", "HSE06 single point, 4 runs (167 atoms): 535 to 853 s each on 16 vCPUs (AMD EPYC, Intel Xeon)."]}